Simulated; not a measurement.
{"property": "XPS core-level shifts at a defect", "host": "bixbyite Y₂O₃", "formula": "Y2O3", "space_group": "Ia-3", "defect": "N on a site of O next to a vacancy of Y", "symbol": "N_O–v_Y(+2)", "charge": 2, "series": ["Core-level shifts of the host's atoms around a guest on a site of O next to a vacancy of Y in bixbyite Y₂O₃"], "method": "Every value is calculated by DFT, and not measured, in the plane-wave PAW program VASP 6.6.1. The cell has 160 sites, on a lattice from r²SCAN in our DFT code, with one mean-value k-point, a cutoff of 410 eV and the PAW files N, O and Y_sv. The start is the lowest state of this charge in an earlier search of many sites, shapes and spins, in r²SCAN and HSE06. Its relaxation is in the meta-GGA r²SCAN, as a closed shell. That state's bonds, charges and core levels are used to choose at most three atoms, within 5.5 Å of the defect. On that structure, r²SCAN, the screened hybrid HSE06 and the GGA PBEsol give each one's binding energy as the difference of two total energies (ΔSCF), without and with a whole core hole. Its electron leaves the cell, the valence electrons relax, and the atoms and the other core electrons are held. The hole has no spin, and there is no spin–orbit coupling. Such an energy holds a constant of the PAW file, so only its shift is given, from a reference in the same supercell. Our own code aligns each cell with the perfect one by its far atoms' core levels, and takes out the potential of a charged defect's images, as Kumagai and Oba's point charges (Phys. Rev. B 89, 195205) in the crystal's calculated static permittivity. Bader charges are from critic2, with the smooth valence density summed in the whole density's basins, so they can differ from all-electron ones. The warm-ups start from neutral atoms' density, which in a charged cell draws a harmless warning from VASP's mixer (BRMIX).", "definitions": "A positive shift is to a higher binding energy. It's that between two peaks of one sample, with one Fermi level, in the limit of few defects. A defect that moves the Fermi level also moves all the peaks together, which isn't counted. A charged defect's own potential is counted, with no screening by free carriers or by a nearby defect of the other sign. The initial-state part is from the Kohn–Sham core level in the ground state, and the screening part is the rest, which is negative where the electrons screen the hole better than at the reference. The final state is the one that an SCF with a closed shell reached, and there are no satellites, widths or intensities. Few atoms lie beside a dilute defect, so a shift doesn't show that its peak could be seen. A small v is a vacancy.", "lab_check": "This method missed its lab check, whose mark was a mean miss of 25%. On 36 shifts of a host's atom with one or two known bonds changed, r²SCAN's mean miss was 0.63 eV, or 56% of the measured shifts' mean size (59% in HSE06 and 52% in PBEsol). Of the 34 that were measured at 0.3 eV or more, it gave 33 the right sign and 1 almost no shift, but it gave the smaller shift of Si–H in silicon the wrong sign. All are lines of O, C, Si, Ge or As, so no metal's line was checked, and none was measured at a lone defect in a bulk crystal. They are of the same bond at a surface, at an interface or in a film, where its strain, screening and charge differ. Our shift was too large in 13 of the 14 where our defect was charged (mostly O–H), and too small in 15 of the 22 where it was neutral. On 6 shifts between two forms of a guest, mostly in heavily doped or implanted samples, r²SCAN's mean miss was 2.55 eV (89%), with every sign right. Most of that miss is from two shifts in SiO₂ between forms of opposite charge, which it made about 2.5 times too large.", "known_error": "In our tests in r²SCAN, a cell about twice as large moved 35 shifts at 16 charged defects by a mean 0.02 eV (1.5% of their mean size) and at most 0.08, and 12 shifts at 6 neutral ones by a mean 0.04 eV (6%) and at most 0.15, at a deep defect in silicon. A cutoff of 600 eV with harder PAW files for the light elements moved 20 shifts by a mean 0.01 eV (0.7%). Like atoms' core levels in the perfect cells differ by up to 0.04 eV, and mostly by under 0.01, so a shift of under 0.1 eV means little. Searching 61 defects again, with three times the random moves, found a lower state at 7 of their 183 stable charges (4%).", "lines": [{"line": "N 1s", "atom": "N1", "which": "the defect's own N", "neighbours_in_r²SCAN": "2 O at 1.27 Å and 2 Y at 3.10 to 3.13 Å", "Bader_charge_in_r²SCAN_e": 0.57, "against": "the line of N_O(-1) in the same crystal", "no_value": {"r²SCAN": "With the core hole, the electrons didn't pass our tests of convergence."}}, {"line": "O 1s", "atom": "O2", "which": "the O whose bonds the defect changes most, or one of several such, which is on or near a site of its own, 1.3 Å from the nearest part of the defect", "neighbours_in_r²SCAN": "1 N at 1.27 Å and 3 Y at 2.53 to 2.83 Å", "Bader_charge_in_r²SCAN_e": -0.74, "against": "the line of O in the perfect crystal", "note": "With the hole the lowest empty level lies only 0.02 eV in r²SCAN above the highest filled one, at this k-point, and the far atoms feel only part of the charge that they do of a hole in the perfect crystal (54% in r²SCAN). So some charge may have fallen towards that hole, or another final state may lie close by, and this shift is less sure.", "shift_eV": {"r²SCAN": 4.55}, "no_value": {"HSE06": "A run crashed, or passed its limit of time or memory.", "PBEsol": "With the core hole, the electrons didn't pass our tests of convergence."}, "parts_in_r²SCAN_eV": {"initial_state": 4.61, "screening": -0.06}, "alignment_and_images_included_in_r²SCAN_eV": 0.39, "reference_sites_in_r²SCAN": [{"neighbours": "4 Y at 2.25 to 2.33 Å", "Bader_charge_e": -1.47}]}, {"line": "Y 3d", "atom": "Y4", "which": "the Y whose bonds the defect changes most, or one of several such, which is on or near a site of its own, 2.4 Å from the nearest part of the defect", "neighbours_in_r²SCAN": "5 O at 2.17 to 2.28 Å", "Bader_charge_in_r²SCAN_e": 2.15, "against": "the line of Y on the same kind of site in the perfect crystal", "shift_eV": {"r²SCAN": 0.78, "HSE06": 0.83, "PBEsol": 0.73}, "shift_from_the_mean_line_of_all_its_sites_eV": {"r²SCAN": 0.76, "HSE06": 0.8, "PBEsol": 0.71}, "agreement_between_methods": "The three methods agree on the sign. They span 0.10 eV, or 13% of their mean size.", "parts_in_r²SCAN_eV": {"initial_state": 0.83, "screening": -0.05}, "alignment_and_images_included_in_r²SCAN_eV": 0.37, "reference_sites_in_r²SCAN": [{"share": 0.25, "neighbours": "6 O at 2.28 Å", "Bader_charge_e": 2.21, "shift_from_the_mean_eV": 0.08}, {"is_this_atom's": true, "share": 0.75, "neighbours": "6 O at 2.25 to 2.33 Å", "Bader_charge_e": 2.2, "shift_from_the_mean_eV": -0.03}]}], "structure_in_r²SCAN": {"shape": "One N lies between the sites, with 2 O at 1.27 Å and 2 Y at 3.10 to 3.13 Å. A 6-fold site of Y is empty, 1.31 Å from the N. A 4-fold site of O is empty, 2.56 Å from the N. The two empty sites are 2.27 Å apart. The empty site of Y is of kind 2 of 2, which has 6 O at 2.25 to 2.33 Å in the perfect crystal.", "largest_force_eV_per_Å": 0.03, "nearest_and_most_shifted_atoms": {"columns": "atom, x, y and z (Å from the defect's middle), Bader charge (e), and initial-state shift (eV; N 1s, O 1s and Y 3d) from its own site in the perfect crystal, or for one of the defect's own atoms from its reference", "rows": ["N1 0.190 -0.304 1.065 +0.57 +9.87", "O2 -0.074 -1.481 1.461 -0.74 +4.61", "O3 1.328 0.136 1.435 -0.75 +4.61", "Y4 -2.512 2.075 0.338 +2.15 +0.83", "O5 2.162 0.755 -1.462 -1.43 +0.05", "Y6 0.771 2.026 -2.572 +2.16 +0.64", "Y7 -2.091 -0.465 -2.525 +2.16 +0.46", "O8 -1.065 -2.020 -1.453 -1.43 +0.00", "O9 2.107 -2.497 -1.087 -1.41 -0.48", "O10 -3.436 0.500 -1.024 -1.48 +0.75", "O11 -0.454 0.509 -3.713 -1.48 +0.60", "O12 -0.772 2.969 1.310 -1.47 +0.85", "Y13 0.545 2.118 2.962 +2.19 +0.76", "Y14 -2.193 -0.937 2.995 +2.19 +0.78", "O15 -0.902 0.651 3.910 -1.46 +0.60", "Y16 3.166 -1.020 -2.359 +2.21 +0.12", "O17 -3.677 3.484 1.503 -1.44 +0.72"]}, "references": {"N_O(-1)": "One N lies on a 4-fold site of O, with 4 Y at 2.21 to 2.29 Å."}, "primitive_cell_Å": ["5.3045 5.3045 5.3045", "5.3045 -5.3045 -5.3045", "-5.3045 5.3045 -5.3045"], "supercell_matrix": [[-1, 1, 0], [0, -1, 1], [1, 2, 1]], "nearest_image_Å": 15}, "run_times": ["r²SCAN relaxation in VASP, with core levels and a triplet's single point, 2 runs (159 to 160 atoms): 1,226 to 3,362 s each on 16 vCPUs (AMD EPYC, Intel Xeon).", "r²SCAN relaxation of the perfect cell in VASP, with core levels and Bader charges (160 atoms): 566 s on 16 vCPUs (AMD EPYC).", "r²SCAN single point in VASP, and its Bader charges in critic2, 3 runs (159 to 160 atoms): 364 to 779 s each on 16 vCPUs (AMD EPYC, Intel Xeon).", "r²SCAN single points without a core hole and with each, in VASP, from a semilocal warm-up, 4 runs (159 to 160 atoms): 897 to 7,276 s each on 16 vCPUs (AMD EPYC).", "HSE06 single point without a core hole, in VASP, from a semilocal warm-up, 2 runs (159 to 160 atoms): 3,844 to 4,044 s each on 16 vCPUs (AMD EPYC, Intel Xeon).", "HSE06 single point in VASP, with no result as it passed its time limit: 25,204 s on 16 vCPUs (AMD EPYC).", "HSE06 single point with a core hole, in VASP, from a semilocal warm-up, 4 runs (159 to 160 atoms): 2,814 to 4,084 s each on 16 vCPUs (AMD EPYC, Intel Xeon).", "PBEsol single points without a core hole and with each, in VASP, from a semilocal warm-up, 3 runs (159 to 160 atoms): 494 to 3,004 s each on 16 vCPUs (AMD EPYC).", "PBEsol single point without a core hole, in VASP, from a semilocal warm-up (160 atoms): 256 s on 16 vCPUs (AMD EPYC)."]}